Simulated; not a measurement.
{"formula": "CsPaN2", "space_group": "R-3m", "property": "band gap", "method": {"name": "HSE06, without phonons or spin–orbit coupling, but for the values that name the coupling", "program": "dft", "known_error": "In our three tests on gaps that end in an empty f level, HSE06 without spin–orbit coupling lay 0 to 1.1 eV above the measured optical gap."}, "notes": ["The change that spin–orbit coupling makes to the gap is from HSE06 made self-consistent with it.", "Coordinates of k are in the reciprocal axes of the conventional cell.", "The remaining notes are on the crystal's structure and ground state.", "Few compounds of Pa have been made, so a missing competing phase is likelier than usual."], "structure": {"cell": {"a": 3.626, "c": 21.227}, "sites": [["Cs", "3a", 0, 0, 0], ["Pa", "3b", 0, 0, 0.5], ["N", "6c", 0, 0, 0.2145]], "relaxed_in": "r²SCAN", "starting_structure": "a calculated one from the Alexandria database"}, "values": {"band_gap_eV": 2.39, "gap_type": "direct", "valence_top_at": "zone-boundary point k = (0, 0.5, 1)", "conduction_bottom_at": "zone-boundary point k = (0, 0.5, 1)", "least_direct_gap_eV": 2.39, "band_gap_with_spin_orbit_eV": 2.0, "least_direct_gap_with_spin_orbit_eV": 2.0}, "ground_state": {"method": "r²SCAN", "program": "dft", "energy_above_hull_meV_per_atom": 0, "band_gap_eV": 1.61, "band_gap_with_spin_orbit_eV": 1.27, "magnetic_order": "none"}, "run_times": {"this_property": ["HSE06 single point with band energies, 2 runs (4 atoms): 11 s (49 k-points, bands at 1 k-point) and 23 s (196 k-points, bands at 3 k-points) on 16 vCPUs (Intel Xeon).", "HSE06+SOC single point with band energies (4 atoms, 49 k-points, bands at 1 k-point): 39 s on 16 vCPUs (Intel Xeon).", "Together these used 19 vCPU-minutes."]}}